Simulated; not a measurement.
{"material": "amorphous Si₅₅Sr₂₄Na₂₁ oxide", "nominal_atomic_percent": {"Na": 8.59, "O": 59.1, "Si": 22.49, "Sr": 9.82}, "how_its_cells_were_made": "The learned potential PET-MAD-S 1.6 cooled 6 melts of about 98 atoms (starting temperature 3600 to 4200 K) at 79 to 92 K/ps, with its pressure corrected to DFT's, to 45% of their starting temperature, and then to 300 K in a few ps. VASP, in r²SCAN+rVV10 without spin, then relaxed each glass's atoms and volume at 0 K. Springs kept the hot anions from pairing. So fast a quench leaves more disorder than a real glass has, and the composition may really crystallise or unmix.", "cell": "Number 4 of 6. One cell's values scatter about the glass's.", "atoms_in_the_cell": {"Na": 8, "O": 58, "Si": 22, "Sr": 10}, "structure": {"method": "A learned potential's quench, last relaxed in r²SCAN+rVV10 by our DFT code.", "cubic_cell_side_angstrom": 11.353, "positions_angstrom": {"Na": [[8.82, 9.17, 9.73], [6.67, 0.19, 1.56], [4.64, 10.49, 3.98], [8.59, 8.41, 5.53], [2.02, 4.96, 5.0], [9.46, 2.57, 2.11], [0.92, 0.65, 3.08], [5.93, 10.42, 9.24]], "O": [[4.36, 4.44, 10.19], [9.43, 1.44, 9.64], [2.82, 9.23, 3.05], [2.42, 10.26, 7.22], [3.18, 1.12, 8.18], [9.25, 3.53, 7.9], [1.98, 3.81, 11.31], [4.97, 1.68, 4.81], [9.73, 5.2, 5.46], [4.4, 7.43, 1.92], [2.67, 2.78, 5.7], [6.62, 11.02, 7.14], [5.5, 5.67, 3.49], [4.49, 0.21, 1.93], [3.58, 3.4, 7.86], [7.93, 1.87, 0.49], [1.15, 1.17, 6.72], [9.99, 0.15, 0.39], [7.15, 5.31, 8.21], [10.82, 7.63, 6.01], [2.12, 0.97, 0.99], [6.36, 5.67, 1.0], [0.04, 4.09, 3.81], [1.23, 11.06, 9.45], [7.67, 10.86, 10.61], [6.16, 3.93, 6.2], [7.24, 7.73, 3.8], [0.52, 10.27, 5.42], [8.76, 4.86, 10.1], [3.82, 4.98, 1.42], [9.0, 9.85, 7.58], [2.74, 0.31, 4.85], [10.3, 6.3, 0.26], [3.05, 2.25, 3.06], [8.79, 1.19, 7.06], [2.39, 6.66, 3.59], [10.54, 3.67, 0.46], [0.49, 5.32, 6.97], [9.82, 8.77, 0.77], [11.24, 4.93, 9.56], [2.33, 5.49, 8.81], [7.08, 2.37, 8.88], [4.63, 7.93, 4.47], [9.0, 10.43, 2.63], [1.04, 7.74, 0.74], [10.89, 8.2, 9.8], [4.74, 5.69, 7.8], [10.19, 1.13, 3.93], [3.77, 10.29, 9.66], [8.5, 10.73, 5.18], [0.27, 10.22, 2.0], [10.48, 6.49, 3.17], [7.61, 1.21, 3.42], [8.72, 4.5, 3.15], [6.36, 6.55, 5.94], [9.53, 6.19, 7.84], [4.3, 2.56, 0.68], [1.12, 3.14, 8.15]], "Si": [[3.51, 1.41, 1.64], [8.83, 0.26, 3.82], [0.96, 4.74, 8.42], [10.25, 4.86, 10.85], [3.48, 7.81, 3.27], [3.77, 4.76, 8.68], [1.69, 11.12, 6.01], [5.07, 5.94, 1.88], [5.98, 7.01, 4.42], [3.52, 3.93, 0.19], [8.17, 10.97, 6.79], [11.0, 7.82, 11.33], [6.09, 5.31, 6.96], [10.49, 6.18, 6.52], [10.14, 10.26, 1.47], [2.34, 2.3, 7.34], [2.67, 10.96, 8.74], [10.09, 5.06, 3.82], [3.42, 1.8, 4.59], [8.57, 2.09, 8.41], [8.69, 4.98, 8.46], [8.62, 0.73, 10.95]], "Sr": [[2.49, 9.86, 0.63], [8.38, 6.82, 1.94], [6.62, 3.31, 3.92], [0.51, 8.49, 3.77], [5.49, 1.76, 7.18], [6.68, 3.63, 10.93], [0.57, 1.78, 10.69], [11.34, 9.36, 7.79], [10.66, 2.58, 5.74], [1.12, 5.41, 1.78]]}}, "density": {"method": "The volume that VASP's r²SCAN+rVV10 gave after the learned potential's quench.", "known_error": "It was 4% from the measured density (root mean square) in 45 oxide glasses and dense films.", "g_per_cm3": 2.96}, "thermal_conductivity": {"method": "Calculated by the harmonic theory of Allen and Feldman, in r²SCAN+rVV10 without spin, by our plane-wave PAW DFT code. That relaxed the cell's atoms again at its volume, to 0.003 eV/Å, and found its force constants by perturbation theory, at 500 eV and Γ. They were interpolated to 4×4×4 wavevectors, with the long-ranged forces of the Born charges. A mode's diffusivity sums its couplings to the others by the heat flux, and we gave that sum's delta function a Gaussian's standard deviation of 1.2 meV, which is four spacings of the lower half of the modes. The modes have Bose–Einstein statistics, and the structure is frozen at every temperature. Anharmonicity, the long free paths of sound waves, any electrons' heat and a film's interfaces are left out.", "known_error": "It usually reads low, and it failed its check on films. For about 55 bulk oxide glasses at room temperature, it gave a median 0.8 of the measured value, and 0.65 to 1.1 for eight in ten. About a quarter of those were measured as diffusivities, which we multiplied by our own heat capacities. For 19 oxide and nitride films the median was 0.8 too, but that range was 0.5 to 1.6, and it predicted the changes between one laboratory's films no better than assuming none. In–Zn and In–Ga–Zn oxides read 0.45 to 0.75, and no oxide of Hf or Zr could be checked. Other temperatures are nearly unchecked, and the cold values can be much lower still, as Si₃N₄'s was at 100 K.", "at_300_k_w_per_m_k": 0.596, "along_x_y_and_z_at_300_k_w_per_m_k": [0.535, 0.492, 0.759], "by_temperature_w_per_m_k": {"100 K": 0.355, "150 K": 0.453, "200 K": 0.516, "250 K": 0.562, "300 K": 0.596, "400 K": 0.643, "500 K": 0.673, "600 K": 0.692}}, "dielectric_response": {"method": "Perturbation theory in r²SCAN+rVV10 by our DFT code, on a shifted 2×2×2 mesh, with the ions' part from the harmonic modes at Γ. One soft mode can dominate that part in a cell.", "known_error": "These weren't themselves checked against measurements. In 356 oxide cells both constants were a median 2% above those of a method in VASP, whose static constant erred by about 25% against measured oxides. That one was 1.6 to 1.8 times too high for five of nine films with much La or Zr, and only 0.4 to 0.6 of the four highest measured constants, those of Nb₂O₅, SrTa₂O₆, LaLuO₃ and a bismuth borate.", "electronic_dielectric_constant": 2.4, "static_dielectric_constant": 6.24, "mean_born_charges_e": {"Na": 1.07, "O": -1.68, "Si": 2.96, "Sr": 2.37}}, "run_times": ["r²SCAN+rVV10 relaxation, perturbation theory with a field and Allen–Feldman sums in our DFT code (98 atoms): 460 s on 16 vCPUs (AMD EPYC)."]}